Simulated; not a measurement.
{"formula": "LiLaW2O8", "space_group": "P-1", "property": "relaxed structure and formation energy", "method": {"name": "r²SCAN", "program": "dft", "known_error": "On oxides and halides in our tests, it missed measured formation enthalpies by 0.07 eV per atom and volumes by 1% on average. Its competing phases and elements may have used any of our builds. Put on one zero, their energies agreed within 0.13 meV per atom in nine of ten, but about one magnetic run in fifty ended in another state."}, "notes": ["A learned potential took the relaxation's first steps, and DFT finished it. No distortion of lower symmetry was looked for, except any that an order of spins or orbitals brings, so the crystal may be unstable against one.", "The values with spin–orbit coupling rest on a further run, with no atom moved. All the others leave it out.", "The hull is built from a list of measured and predicted phases of these elements, in the same method. Most of those were relaxed by a learned potential and then loosely by DFT, which in a few left the potential's cell as it was.", "In our tests the cohesive energies of 22 transition metals missed by 0.4 eV per atom on average, and a compound carries its elements' errors in proportion.", "A label such as W1 counts that element's sites, in the structure's order.", "The formation energy is relative to bcc Li, double hcp La, bcc W and O₂ molecules.", "In a wide-gap oxide of Ti, V, Nb, Ta, Mo or W, the gap in r²SCAN is typically 0 to 15% below the measured edge of absorption, by our tests."], "structure": {"cell": {"a": 7.134, "b": 7.401, "c": 7.599, "alpha": 114.19, "beta": 115.54, "gamma": 91.03}, "sites": [["Li", "2i", 0.2549, 0.1711, 0.0014], ["La", "2i", 0.1834, 0.7868, 0.4579], ["W", "2i", 0.2554, 0.7931, 0.0237], ["W", "2i", 0.3575, 0.4014, 0.7175], ["O", "2i", 0.0385, 0.802, 0.0847], ["O", "2i", 0.1404, 0.493, 0.8049], ["O", "2i", 0.1823, 0.1487, 0.5711], ["O", "2i", 0.1808, 0.8658, 0.8102], ["O", "2i", 0.2945, 0.4875, 0.5204], ["O", "2i", 0.3854, 0.6691, 0.2534], ["O", "2i", 0.4417, 0.0305, 0.2446], ["O", "2i", 0.485, 0.3277, 0.013]], "relaxed_in": "r²SCAN", "before_relaxation": {"source": "a calculated one from the Materials Project", "space_group": "P-1", "cell": {"a": 7.275, "b": 7.498, "c": 7.626, "alpha": 113.73, "beta": 115.66, "gamma": 91.32}, "sites": [["Li", "2i", 0.2503, 0.1769, 0.01], ["La", "2i", 0.1851, 0.7872, 0.4615], ["W", "2i", 0.2619, 0.7925, 0.0288], ["W", "2i", 0.3543, 0.3972, 0.7175], ["O", "2i", 0.0426, 0.8027, 0.0885], ["O", "2i", 0.1392, 0.4906, 0.8018], ["O", "2i", 0.18, 0.1426, 0.5636], ["O", "2i", 0.1847, 0.8654, 0.8094], ["O", "2i", 0.2948, 0.4889, 0.5192], ["O", "2i", 0.3848, 0.6706, 0.2559], ["O", "2i", 0.4452, 0.0348, 0.2487], ["O", "2i", 0.4812, 0.3276, 0.0094]]}}, "values": {"formation_energy_eV_per_atom": -2.745, "energy_above_hull_meV_per_atom": 0, "cohesive_energy_eV_per_atom": 6.43, "band_gap_eV": 3.99, "gap_is_direct": false, "least_direct_gap_eV": 4.05, "density_g_per_cm3": 6.64, "volume_Å3_per_atom": 13.37, "magnetic_order": "none", "formation_energy_with_spin_orbit_eV_per_atom": -2.736, "band_gap_with_spin_orbit_eV": 3.95, "least_direct_gap_with_spin_orbit_eV": 4.01, "dimensions_of_bonding": 3, "is_polar": false, "nearest_neighbours_Å": {"W–O": 1.75, "Li–O": 1.94, "La–O": 2.46}, "neighbours": {"Li": "4 O (3 at 1.94 to 2.02 and 1 at 2.40 Å) [LiO₄, with angles of 74 to 129°]", "La": "8 O at 2.46 to 2.62 Å", "W1": "6 O (3 at 1.78 to 1.80 and 3 at 2.03 to 2.17 Å) [WO₆ octahedron, uneven bonds, angles 72 to 107°]", "W2": "6 O (5 at 1.75 to 2.01 and 1 at 2.33 Å) [WO₆ octahedron, uneven bonds, angles 75 to 105°]", "O1 and O4": "1 W at 1.78 to 1.79 Å, 1 Li at 1.95 to 2.02 Å and 1 La at 2.50 to 2.62 Å", "O2": "2 W at 1.96 and 2.03 Å (108° apart) and 1 La at 2.46 Å", "O3": "1 W at 1.82 Å and 2 La at 2.46 and 2.59 Å", "O5": "1 W at 1.75 Å and 1 La at 2.52 Å", "O6": "2 W at 1.86 and 2.17 Å (113° apart) and 1 La at 2.47 Å", "O7": "1 W at 1.80 Å, 1 Li at 2.40 Å and 1 La at 2.50 Å", "O8": "1 Li at 1.94 Å and 3 W (1 at 2.01, 1 at 2.15 and 1 at 2.33 Å)"}, "shortest_distances_of_other_pairs_Å": {"Li–W": 2.87, "W–W": 3.22, "La–W": 3.53, "Li–La": 3.68}, "lowest_mixture_of_other_formulas": [{"formula": "La2W3O12", "space_group": "C2/c", "share_of_atoms": 0.708, "formation_energy_eV_per_atom": -2.867, "structure_is_from": "the Materials Project"}, {"formula": "Li2WO4", "space_group": "R-3", "share_of_atoms": 0.292, "formation_energy_eV_per_atom": -2.422, "structure_is_from": "the Materials Project"}], "energy_above_that_mixture_meV_per_atom": -8}, "notes_on_the_results": {"notes": ["Through its 4 O, Li shares an edge with 1 W, and corners with 3 La and 4 W. Through its 8 O, La shares edges with 1 La and 2 W, and corners with 3 Li and 6 W. Through its 6 O, W1 shares edges with 1 Li, 1 La and 2 W, and corners with 2 Li and 3 La. Through its 6 O, W2 shares edges with 1 La and 3 W, and corners with 2 Li and 3 La.", "Another structure of this formula, one built by analogy with a form of LiTbW₂O₈, in space group P2/c, lies 12 meV per atom above the crystal.", "No moments survive from a start with parallel spins.", "The band gap is indirect, from a point near k = (−0.44, 0.06, 0.34) to a point near k = (0.14, −0.2, 0.41). The least direct gap lies at a point near k = (0.31, −0.18, 0.32). Here k is in the reciprocal axes of the conventional cell."]}, "run_times": {"relaxation_and_ground_state": ["The learned potential PET-MAD, first guess at the structure, which DFT may not use (24 atoms): 22 s on 4 vCPUs (AMD EPYC).", "r²SCAN single point, 2 runs (24 atoms): 15 s (36 k-points, spin-polarised) and 31 s (144 k-points) on 4 vCPUs (AMD EPYC 9R45).", "r²SCAN relaxation (24 atoms, 36 k-points, 7 steps): 2.3 min on 4 vCPUs (AMD EPYC 7R43).", "r²SCAN single point with band energies, 3 runs (24 atoms, 36 k-points): from 28 s (bands at 126 k-points) to 42 s (bands at 30 k-points) on 4 vCPUs, summing to 1.7 min.", "r²SCAN single point (24 atoms, 3×3×3 k-mesh): 9 s on 4 vCPUs (AMD EPYC 9R45).", "r²SCAN+SOC single point with band energies (24 atoms, 3×3×3 k-mesh, bands at 15 k-points): 2.1 min on 4 vCPUs (Intel Xeon Platinum 8124M).", "Together these used 30 vCPU-minutes."]}}